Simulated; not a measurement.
{"reaction": "ReI3 → ReI2 + I", "what": "Loss of I from rhenium triiodide as a radical, in the gas", "about": "Each species is calculated as one uncharged molecule in vacuum, in its lowest form found, whatever its form in a real solid, liquid or vapour. Molecules are chosen to fill series, and some have never been made.", "series": ["Loss of I from MI3 as a radical, in the gas", "Loss of X from ReX3 as a radical, in the gas", "Loss of I from ReIₙ as a radical, in the gas"], "method": {"program": "The DFT code, in Gaussian basis sets, with all electrons and scalar relativity (X2C).", "structures": "Shapes, conformers and spins were searched with the learned potential OrbMol-v2. The lowest few of each spin were then relaxed in PBE0-D3(BJ), which also gave the harmonic vibrations. That used x2c-TZVPPall on C and H, and the energies' basis on other atoms.", "energies": "Single points on those structures, each with a search for lower electronic states, in x2c-TZVPPall (quadruple zeta from K on) with added diffuse functions, and with no counterpoise correction. Open shells are unrestricted, and so is a singlet where that lowers it. Each species has the spin that is lowest in ωB97M-V, which is the main method. ωB97M(2) is a double hybrid. Its second-order term can fail badly for a partly filled d shell, above all in the first row.", "CCSD(T)": "On restricted Hartree–Fock orbitals, in x2c-TZVPPall, plus MP2's change on going to x2c-QZVPPall with added diffuse functions. Hf to Hg instead have cc-pwCVTZ-PP and cc-pwCVQZ-PP, with core potentials. The valence is correlated, with any shells just under it, and the rest is frozen. It isn't extrapolated to a complete basis.", "thermal_terms": "An ideal gas at 1 bar, of rigid rotors with PBE0-D3(BJ)'s unscaled harmonic vibrations. The entropy of modes under about 100 cm⁻¹ is damped by Grimme's formula. Only one conformer counts, so entropies and free energies of floppy molecules are rough. All the methods share these terms, and the spin–orbit shift.", "charges_and_bond_orders": "Intrinsic charges and spin populations come from the DFT code's own form of intrinsic atomic orbitals, and bond orders are Wiberg–Mayer indices in similar orbitals.", "spin_orbit_coupling": "Its shift is that of self-consistent two-component PBE0, in a triple-zeta basis with spin–orbit core potentials on heavy atoms. A light degenerate radical has its first-order lowering instead, and a free F, Cl or Br atom has its hydride's shift plus that lowering (an atom's from the DFT code's built-in PBE atom)."}, "check_against_measurements": "On 30 measured transition metals' bond enthalpies (nearly all to F, Cl or methyl, and none of them to Zr or Hf), ωB97M-V is off by a mean of 18 kJ/mol (4.8%), and passes the marks that were set beforehand. Its changes between like molecules are 23% off, and 47 of the 49 clear ones have the right sign. The other methods' mean errors are PBE0-D3(BJ) 3.7%, r²SCAN-D4 6.2%, ωB97M(2) 5.3%, CCSD(T) 3.8% on 25. CCSD(T)'s leaves out 1 case with a free Cu atom or opposed spins, withheld by a rule made after this check showed that such values can be far off.", "check_of_the_search": "Of 139 random reactions that were searched again, with 2.5 times the effort and other random starts, 0 of 263 species and 2 of 32 saddles came out over 4 kJ/mol lower. The largest fall in a barrier was 41 kJ/mol (13%). The reaction enthalpies moved by a mean of 0.1 kJ/mol (0.04%). That leaves out 1 whose repeat hadn't ended.", "products_less_reactants": {"enthalpy_at_298_K_kJ_per_mol": {"ωB97M-V": 186.4, "PBE0-D3(BJ)": 207.4, "r²SCAN-D4": 217.4, "ωB97M(2)": 210.2, "CCSD(T)": 198.3}, "agreement": "The 5 values agree on its sign. They span 31 kJ/mol, or 17% of ωB97M-V's.", "its_parts_kJ_per_mol": {"ωB97M-V electronic energy": 214.6, "spin–orbit shift": -27.9, "PBE0-D3(BJ) zero-point energy": -1.7, "heating to 298 K": 1.4}, "PBE0-D3(BJ)_entropy_at_298_K_J_per_mol_K": 106, "ωB97M-V_Gibbs_energy_at_1_bar_kJ_per_mol": {"298 K": 155, "500 K": 132, "700 K": 110}, "D3(BJ)_dispersion's_part_of_PBE0's_value_kJ_per_mol": 11.6}, "the_broken_bond_in_PBE0-D3(BJ)": {"ligand": "I", "distances_Å": {"Re–I": 2.571}, "bond_order": 1.01, "relaxed_force_constant_N_per_m": 164, "ligand's_intrinsic_charge_e": -0.22, "ligand's_Bader_charge_e": -0.29, "electronic_energy_to_part_the_unrelaxed_fragments_kJ_per_mol": 263, "their_relaxation_afterwards_kJ_per_mol": {"the rest": -28, "the ligand": 0}}, "ceilings_on_the_rate": {"method": "A rough ceiling, as no path was searched: the equilibrium constant, times the rate at which the two products would rejoin if every collision of hard spheres 5 Å across did so, and at most kT/h. A barrier to rejoining, a change of spin or the need to line up makes the real rate lower, perhaps by powers of ten. It's the forward rate alone, in the high-pressure limit, so a small molecule at a reactor's pressure can be far slower, and a surface far faster. The rates aren't checked against measurements, and an error of 10 kJ/mol changes one 8-fold at 300 °C. The methods share their entropies, whose error can be tenfold too, and isn't in the spread.", "200 °C": {"log10_of_the_rate_per_s": {"ωB97M-V": -5.4, "PBE0-D3(BJ)": -7.7, "r²SCAN-D4": -8.8, "ωB97M(2)": -8.0, "CCSD(T)": -6.7}, "spread_across_methods_in_powers_of_ten": 3.4, "in_ωB97M-V": {"set_by": "the products' parting", "ΔH_kJ_per_mol": 186, "log10_of_the_prefactor_of_exp(−ΔH/RT)_per_s": 15.2}}, "300 °C": {"log10_of_the_rate_per_s": {"ωB97M-V": -1.8, "PBE0-D3(BJ)": -3.7, "r²SCAN-D4": -4.6, "ωB97M(2)": -3.9, "CCSD(T)": -2.9}, "spread_across_methods_in_powers_of_ten": 2.8, "in_ωB97M-V": {"set_by": "the products' parting", "ΔH_kJ_per_mol": 187, "log10_of_the_prefactor_of_exp(−ΔH/RT)_per_s": 15.2}}, "400 °C": {"log10_of_the_rate_per_s": {"ωB97M-V": 0.8, "PBE0-D3(BJ)": -0.9, "r²SCAN-D4": -1.7, "ωB97M(2)": -1.1, "CCSD(T)": -0.2}, "spread_across_methods_in_powers_of_ten": 2.4, "in_ωB97M-V": {"set_by": "the products' parting", "ΔH_kJ_per_mol": 187, "log10_of_the_prefactor_of_exp(−ΔH/RT)_per_s": 15.2}}}, "species": [{"species": "ReI3", "name": "rhenium triiodide", "formula": "I3Re", "spin": "quintet", "⟨S²⟩_in_ωB97M-V": 6.04, "spins_tried": ["singlet", "triplet", "quintet"], "electronic_energies_of_other_low_spins_over_this_one_kJ_per_mol": {"broken-symmetry triplet (a mixture of spins, with ⟨S²⟩ = 2.41 in ωB97M-V)": {"ωB97M-V": 53.0, "PBE0-D3(BJ)": 56.8, "r²SCAN-D4": 48.1, "ωB97M(2)": 43.6}, "broken-symmetry singlet (a mixture of spins, with ⟨S²⟩ = 1.37 in ωB97M-V)": {"ωB97M-V": 83.6, "PBE0-D3(BJ)": 83.9, "r²SCAN-D4": 60.2, "ωB97M(2)": 68.9}}, "starts_relaxed": {"by the learned potential": 42, "by DFT, until clearly higher": 15}, "in_PBE0-D3(BJ)": {"bonds_to_the_centre": [{"ligand": "I", "count": 3, "distances_Å": {"Re–I": 2.571}, "bond_order": 1.01, "relaxed_force_constant_N_per_m": 164, "ligand's_intrinsic_charge_e": -0.22}], "angles_degrees": {"I–Re–I": [98, 131]}, "centre's_charge_e": {"intrinsic": 0.75, "Bader": 0.92}, "centre's_intrinsic_spin_population": 3.61, "dipole_moment_D": 0.52, "highest_filled_level_eV": -6.48, "orbital_gap_eV": 2.55, "zero_point_energy_kJ_per_mol": 4.4, "entropy_at_298_K_J_per_mol_K": 412, "strongest_harmonic_infrared_bands_[cm⁻¹,km/mol]": [[218, 11], [234, 42]], "atoms_Å": "Re 0.000 0.000 0.000; I -1.369 1.638 -1.432; I -1.744 -0.429 1.840; I 2.380 -0.924 -0.308"}}, {"species": "ReI2", "name": "rhenium diiodide", "formula": "I2Re", "spin": "sextet", "⟨S²⟩_in_ωB97M-V": 8.765, "spins_tried": ["doublet", "quartet", "sextet"], "starts_relaxed": {"by the learned potential": 26, "by DFT, until clearly higher": 9}, "in_PBE0-D3(BJ)": {"bonds_to_the_centre": [{"ligand": "I", "count": 2, "distances_Å": {"Re–I": 2.604}, "bond_order": 0.83, "relaxed_force_constant_N_per_m": 183, "ligand's_intrinsic_charge_e": -0.4}], "angles_degrees": {"I–Re–I": [180]}, "centre's_charge_e": {"intrinsic": 0.79, "Bader": 0.84}, "centre's_intrinsic_spin_population": 4.72, "dipole_moment_D": 0.0, "highest_filled_level_eV": -6.85, "orbital_gap_eV": 3.27, "zero_point_energy_kJ_per_mol": 2.7, "entropy_at_298_K_J_per_mol_K": 337, "strongest_harmonic_infrared_bands_[cm⁻¹,km/mol]": [[231, 52]], "atoms_Å": "Re 0.000 0.000 0.000; I 2.436 -0.220 0.893; I -2.435 0.221 -0.894"}}, {"species": "I", "name": "iodine atom", "formula": "I", "smiles": "[I]", "spin": "doublet", "⟨S²⟩_in_ωB97M-V": 0.753}], "run_times": ["search over shapes, conformers and spins, with the learned potential OrbMol-v2, 2 runs (3 to 4 atoms): 27 to 45 s each on 4 vCPUs (Intel Xeon).", "PBE0-D3(BJ) relaxations and vibrations, in the DFT code (4 atoms): 11,911 s on 8 vCPUs (AMD EPYC).", "single points in four functionals, with PBE0's charges and bond orders, in the DFT code, 3 runs (4 atoms): 410 to 580 s each on 8 vCPUs (AMD EPYC, Intel Xeon).", "PBE0-D3(BJ) relaxations and vibrations, in the DFT code, 2 runs (1 to 3 atoms): 6 to 4,473 s each on 4 vCPUs (AMD EPYC).", "single points in four functionals, with PBE0's charges and bond orders, in the DFT code, 2 runs (1 to 3 atoms): 7 to 239 s each on 4 vCPUs (AMD EPYC).", "PBE0 single points without and with spin–orbit coupling, in the DFT code, 3 runs (1 to 4 atoms): 4 to 120 s each on 4 vCPUs (AMD EPYC).", "CCSD(T) in a triple-zeta basis, and MP2 in a quadruple-zeta one, in the DFT code, 2 runs (3 to 4 atoms): 49 to 636 s each on 16 vCPUs (AMD EPYC).", "CCSD(T) in a triple-zeta basis, and MP2 in a quadruple-zeta one, in the DFT code (1 atoms): 5 s on 4 vCPUs (AMD EPYC).", "PBE0-D3(BJ) single points of the two unrelaxed fragments, in the DFT code (3 atoms): 24 s on 4 vCPUs (AMD EPYC)."]}